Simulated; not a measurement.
{"formula": "CaLaMnMoO6", "space_group": "Pc", "property": "magnetic ordering temperature, exchange couplings and magnons", "method": {"name": "r²SCAN+U (U = 1.7 eV on Mn and 2.7 eV on Mo) fit to collinear orders' energies, with a classical Monte Carlo", "program": "The DFT code and UppASD 6.0.2", "known_error": "On oxides and fluorides with a U it was mostly too low, and came within a quarter of the measured ordering temperature for 7 of 9 in our first test but only 1 of 11 in a second, where it gave 0.1 to 2 times the measured one, and it was far too high for a ferromagnetic iodide."}, "notes": ["These values belong to the calculated collinear order, which may well not be the real one, and another order would have others.", "The couplings are from the energies of collinear orders, with the relaxed crystal held. 24 runs were made, in cells of up to 40 atoms. The k-meshes have 16 to 36 points.", "The Curie–Weiss temperature is much rougher than an ordering temperature, and can have the wrong sign where couplings compete.", "A coupling's neighbours are the number of such pairs that an atom of its first site has, on average.", "With a U the couplings and magnons may still be too strong. Classical spins order too low, which can hide that in the temperature.", "The remaining notes are on the crystal's structure and ground state.", "The gap in r²SCAN+U may be too narrow, but a U on Mo or W can also open a gap in a crystal that is really a metal.", "r²SCAN+U can choose the wrong magnetic order, or give one to a crystal that really has none."], "caution": "Some of these results are doubtful; see the notes after them.", "structure": {"cell": {"a": 5.546, "b": 5.689, "c": 9.665, "beta": 124.23}, "sites": [["Ca", "2a", 0, 0.1949, 0], ["La", "2a", 0.4699, 0.2994, 0.4898], ["Mn", "2a", 0.2326, 0.2482, 0.7446], ["Mo", "2a", 0.732, 0.2486, 0.244], ["O", "2a", 0.0725, 0.0547, 0.2931], ["O", "2a", 0.3871, 0.4419, 0.1941], ["O", "2a", 0.5003, 0.0273, 0.6963], ["O", "2a", 0.5922, 0.2834, 0.003], ["O", "2a", 0.8852, 0.2127, 0.4884], ["O", "2a", 0.9619, 0.4703, 0.7984]], "relaxed_in": "r²SCAN+U (U = 1.7 eV on Mn and 2.7 eV on Mo)", "starting_structure": "a calculated one from the Alexandria database"}, "values": {"neel_temperature_K": null, "mean_field_temperature_K": null, "curie_weiss_temperature_K": -30, "model_keeps_the_order": null, "magnon_bandwidth_meV": null, "mean_spins_with_what_they_induce_μB": {"Mn": 5.0, "Mo": 1.0}, "chief_couplings": [{"pair": "Mn–Mo", "distance_Å": 3.96, "neighbours": 1, "spins": "parallel", "J_meV": 5.18}, {"pair": "Mn–Mo", "distance_Å": 3.96, "neighbours": 1, "spins": "opposed", "J_meV": -4.45}, {"pair": "Mn–Mo", "distance_Å": 3.99, "neighbours": 1, "spins": "opposed", "J_meV": -7.01}, {"pair": "Mn–Mo", "distance_Å": 3.99, "neighbours": 1, "spins": "parallel", "J_meV": 6.66}, {"pair": "Mn–Mo", "distance_Å": 3.99, "neighbours": 1, "spins": "opposed", "J_meV": -5.01}, {"pair": "Mn–Mo", "distance_Å": 3.99, "neighbours": 1, "spins": "parallel", "J_meV": -4.69}, {"pair": "Mn–Mn", "distance_Å": 5.55, "neighbours": 2, "spins": "opposed", "J_meV": -1.66}, {"pair": "Mn–Mn", "distance_Å": 5.6, "neighbours": 2, "spins": "parallel", "J_meV": -0.55}]}, "ground_state": {"method": "r²SCAN+U", "program": "dft", "energy_above_hull_meV_per_atom": 13, "magnetic_order": "antiferromagnetic"}, "notes_on_the_results": {"notes": ["They are fitted to E = −Σ J e·e over pairs of unit vectors, so a positive J favours parallel spins. There are 16 couplings, out to 5.7 Å, which take in those of longer bonds. Of the couplings, 8 are too small to tell from none, and taken as none. The fit misses the energies by 0.63 meV per spin, where those energies span 24 meV per spin. With only 7 of the couplings it misses by 0.70, so the others may be standing in for something else, and the results are rough.", "All of one atom's couplings add up to: Mn +25.8, Mo +23.6 meV. In such a sum each counts as positive where it favours this order. In the model, parallel spins lie 18 meV per spin above this order, with the structure held.", "Cooled in UppASD, the model ends in a spiral or canted state, 0.72 meV per spin below this order. That gain is 5.5% of the cooled state's energy. In that state the Mn–Mo pairs at 3.99 Å that are parallel in this order have a mean cosine of +0.37, and the Mn–Mo pairs at 3.99 Å that are opposed in this order have a mean cosine of −0.80. The gain is under twice what the fit misses its own energies by, so it doesn't show which state is really lower.", "In a classical Monte Carlo (UppASD) the cooled state orders at 56 K, against 101 K in mean field. Since that state isn't the collinear order that was calculated, neither of its temperatures is given as a value.", "With the same couplings, quantum spins that all had one S would have mean-field and Curie–Weiss temperatures (S + 1)/S times as large as these classical ones. But the model's moments differ in size, and if the real spins do too, no such factor holds."]}, "run_times": {"this_property": ["r²SCAN+U single point, 22 runs (spin-polarised): from 14 s to 32 s (both of those: 40 atoms, 16 k-points) on 16 vCPUs (AMD EPYC), summing to 7.8 min.", "r²SCAN+U single point, 2 runs (20 atoms, 36 k-points, spin-polarised): 35 to 36 s each on 4 vCPUs (AMD EPYC).", "UppASD, classical Heisenberg Monte Carlo temperature scan with the model's ground state (8 spins and 32 couplings per cell, supercells of some thousands of spins): 33 s on 16 vCPUs (AMD EPYC).", "Together these used 2.3 vCPU-hours."]}}